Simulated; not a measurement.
{"formula": "Zr3TiO8", "space_group": "I-42m", "property": "point defect", "of": {"defect": "interstitial O"}, "method": {"name": "r²SCAN supercell at one k-point, searched from several starting structures in PBEsol, corrected for its size, and set against HSE06's band edges", "program": "VASP 6.6.1, with our DFT code for the band edges and the permittivity, and pydefect 0.10.1 for the correction", "known_error": "This sort of defect wasn't checked systematically, but donors' levels deeper than 0.1 eV were 0.4 eV from measured ones on average, and anion vacancies' 0.6 eV; formation energies were 0.5 eV off for Schottky and Frenkel pairs, nearly all in halides, and a like calculation of neutral oxygen vacancies was 0.8 eV off."}, "notes": ["Charges from +2 to −2 were calculated, in a supercell of 60 atoms whose images lie 9.5 Å apart. There, at one mean-value k-point, away from Γ, VASP relaxed 16 defect structures with PBEsol, and then, with r²SCAN, the best at each charge that the defect held. A relaxation stops, often at its first step in the second functional, once it is predicted to gain under 4 meV more in the first or 8 meV in the second, and that gain is counted. One that runs out of steps may have up to 50 meV left. The size correction (after Kumagai and Oba) uses a static permittivity of 18 to 49 by axis.", "Each charge's spin was chosen in PBEsol, at a k-point that splits degenerate levels, so a higher one may be the true one. Only its likeliest places were calculated, so a lower one may have been missed. Only the nearest neighbours are listed, so longer bonds may be left out. In such a compound of Ti, HSE06's gap may be too wide as well as too narrow, and the levels' depths err with it. The edges' error also passes into the formation energies of charged states, and of those with a shallow or localised carrier.", "The remaining notes are on the crystal's structure and ground state.", "In a wide-gap oxide of Ti, V, Nb, Ta, Mo or W, the gap in r²SCAN is typically 0 to 15% below the measured edge of absorption, by our tests."], "caution": "Some of these results are doubtful; see the notes after them.", "structure": {"cell": {"a": 5.041, "c": 10.462}, "sites": [["Zr", "2a", 0, 0, 0], ["Zr", "4d", 0, 0.5, 0.25], ["Ti", "2b", 0, 0, 0.5], ["O", "8i", 0.2073, 0.2073, 0.1572], ["O", "8i", 0.2222, 0.2222, 0.4085]], "relaxed_in": "r²SCAN", "starting_structure": "a calculated one from the Materials Project"}, "values": {"host_band_gap_eV": 5.13, "stable_charges": [0, -2], "further_charges_may_be_stable": true, "transition_levels": [{"charges": "0/-2", "above_valence_band_eV": 2.43, "below_conduction_band_eV": 2.7}], "formation_energy_with_fermi_level_at_valence_band_top_eV": {"0": 2.91, "-1": 5.52, "-2": 7.77}, "formation_energy_with_fermi_level_in_mid_gap_eV": 2.64, "growth_for_these_energies": {"favours_the_defect": "most", "chemical_potentials_from_elements_at_0_K_eV": {"O": -1.1}, "in_equilibrium_with": ["the phases into which the crystal would decompose, in its place", "O₂ gas at 1000 K and 1 bar"]}, "opposite_growth": {"chemical_potentials_from_elements_at_0_K_eV": {"O": -4.0}, "in_equilibrium_with": ["the phases into which the crystal would decompose, in its place", "solid ZrO₂ from the Materials Project", "solid Ti₅O₉"], "adds_to_formation_energy_eV": 2.9}, "capture_of_a_carrier": {"charge_before": -1, "captures": "hole", "zero_phonon_line_eV": 2.61, "relaxation_energy_eV": 2.01, "mean_phonon_energy_meV": 31, "huang_rhys_factor": 64.1, "classical_barrier_to_nonradiative_capture_eV": 0.04, "emission_peak_if_radiative_eV": null, "emission_width_at_300_K_eV": null}}, "ground_state": {"method": "r²SCAN", "program": "our DFT code", "energy_above_hull_meV_per_atom": 22, "magnetic_order": "none"}, "notes_on_the_results": {"notes": ["Aligned by the mean electrostatic potential, HSE06's valence-band top lies 0.69 eV below r²SCAN's, and its conduction-band bottom 0.59 eV above r²SCAN's, whose gap is 3.85 eV with the supercell's settings. Unless it is said below, a deep level stays put while those edges move, so its depth changes by that edge's shift.", "The level (0/−2) takes more than one electron at once (negative U), and there the charge −1 lies 0.18 eV higher.", "At a charge of −2, it has 1 Ti at 1.94 Å, 2 Zr at 2.12 to 2.16 Å and 2 O at 2.28 to 2.36 Å, and one O atom has moved 1.2 Å away from it. At a charge of 0, it has 1 O at 1.47 Å, and one O atom has moved 0.8 Å away from it. At a charge of +2, it has 1 O at 1.50 Å, and one O atom has moved 1.1 Å away from it.", "These energies put the crystal 22 meV per atom above its competing phases of other formulas, which is within the functional's error, so it is taken as level with them, which narrows the chemical potentials' range or fixes them. From its element at 0 K, whatever else that would form, it costs 1.10 eV less.", "At a charge of −1 the defect can capture a hole from the valence-band top, which frees 2.61 eV. The atoms then move, by 3.2 amu^½ Å in mass-weighted distance, and give 2.01 eV to phonons, so the emission peaks at 0.60 eV. Of that relaxation, 0.30 eV is the correction for the cell's size, mostly for the ions' polarisation beyond it. The motion and its forces are only those within the cell. By the forces that set off that motion, the phonons' mean energy is 31 meV, and so the Huang–Rhys factor is 64. That makes the band 0.59 eV wide at half its height in the cold, and 0.80 eV at 300 K. The two states' parabolas cross 0.04 eV up, which is the classical barrier to capture without light. Any error in HSE06's gap passes into these energies. This capture is at the level (0/−1), 2.61 eV above the valence-band top and 2.52 eV below the conduction-band bottom. That isn't among the levels above, since the state at a charge of −1 misses being stable by 0.18 eV where it comes nearest. In that state, with one unpaired electron and 86% of the atoms' spin on two O, it has 2 O at 1.96 to 2.36 Å, 1 Ti at 1.99 Å and 2 Zr at 2.17 Å, and one O atom has moved 1.0 Å away from it. Stiff modes rule the phonons' mean energy, so the Huang–Rhys factor is a lower bound. By these energies so much of what the capture frees goes to phonons that it would hardly give light, so its peak and width are only for information. The hole is taken from its band's edge, though by this method it first traps itself in this crystal, by 0.44 eV, which would lower the zero-phonon line by as much. In our tests in GaN, this method's emission peaks were 0.15 to 0.9 eV too low.", "At a charge of +2, but for the move of the valence-band top to HSE06's, holes are bound hardly more deeply than in the perfect crystal, if at all, and may lie on the host. So that charge isn't counted. Whether a charge more positive than 0 is stable isn't known, since that turns on an energy that this method can't give.", "These numbers aren't settled, and are only for information. With the Fermi level at the valence-band top, the formation energy came out at 0.86 eV at a charge of +2 and 2.00 eV at +1. Counted from the valence-band top, the runs put the level (+2/0) at 1.02 eV.", "O₂ is taken as no richer than at 1000 K and 1 bar, and all else is at 0 K. With the Fermi level less than 1.24 eV below the conduction-band bottom its energy is below zero, so it would form until it had pushed the Fermi level back."]}, "run_times": {"this_property": ["Our DFT code, r²SCAN single point (12 atoms, 75 k-points): 4 s on 4 vCPUs (AMD EPYC 9R45).", "Our DFT code, HSE06 single point with band energies (12 atoms, 75 k-points, bands at 6 k-points): 58 s on 16 vCPUs (AMD EPYC).", "Our DFT code, r²SCAN single point with band energies (12 atoms, 147 k-points, bands at 4 k-points): 7 s on 4 vCPUs (AMD EPYC).", "Our DFT code, r²SCAN DFPT Γ-point phonons, permittivity and Born charges with their ground state (12 atoms, 75 k-points, further k-points of its own for the field's response): 16 s on 16 vCPUs (Intel Xeon).", "pydefect, finite-size charge corrections, 23 runs: 2 to 4 s each on 4 vCPUs (AMD EPYC), summing to 61 s.", "Its runs, timed or not, include those on the perfect crystal, and any on an element, but not those behind its hull of competing phases."]}}